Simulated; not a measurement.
{"formula": "HfZrO4", "space_group": "Cmmm", "property": "a dopant's or impurity's charge states, levels and formation energy", "of": {"defect": "Ge on Hf's site"}, "series": ["Guests on Hf's site in HfZrO4 (Cmmm)", "Ge on Hf's site in different crystals"], "results": {"r²SCAN": {"method": {"name": "r²SCAN supercell at one k-point, searched from several starting structures in PBEsol, corrected for its size, and set against HSE06's band edges, with the energies of the states that are stable or nearly so from a larger supercell of 144 atoms", "program": "VASP 6.6.1 for the supercells and the alignment of the band edges, and our DFT code for the host's permittivities, gap in HSE06 and competing phases, with our own scripts for the search, the relaxations and the size correction", "known_error": "As it's run here, against 16 measured levels of s and p elements on a site (12 in Si or Ge), this method was 0.09 eV off on average, or 7% of the gap (34% at worst), where guessing mid-gap is 31% off. That passed our mark. It gave no value for 2 more. The tests of the method as it's run here weren't blind: the calculation, and our rules for which values count, were refined after results on those cases had been seen, though nothing was fitted to them. Localised holes have come out as much as 0.8 eV too deep, which for Zn in Ga₂O₃ was 108% of the measured depth. Formation energies were checked only for 8 interstitial 3d metals in Si, and were 0.43 eV (16%) from measured ones on average, and mostly too low.", "formation_energies": "They are VASP's, all lowered by 0.29 eV, which is our DFT code's difference from it on single points at a charge of 0, each with its own elements. That is because VASP's PAW files here are lighter. At a charge of −2 the shifted energy still lies about 0.20 eV below our DFT code's."}, "values": {"host_band_gap_in_HSE06_eV": 5.3, "stable_charges": [1, 0, -2], "transition_levels": [{"charges": "+1/0", "rests_on": "the carrier's orbital in the distorted cell without it, which avoids self-interaction", "above_valence_band_eV": 0.63, "below_conduction_band_eV": 4.67, "kind": "hole localised at the defect"}, {"charges": "0/-2", "above_valence_band_eV": 3.83, "below_conduction_band_eV": 1.47}], "formation_energy_with_fermi_level_at_valence_band_top_eV": {"+2": 0.41, "+1": 0.29, "0": 0.92, "-1": 5.19, "-2": 8.57}, "formation_energy_with_fermi_level_in_mid_gap_eV": 0.92, "growth_for_these_energies": {"favours_the_defect": "most", "chemical_potentials_from_elements_at_0_K_eV": {"Ge": -3.41, "Hf": -9.21}, "in_equilibrium_with": ["the phases into which the crystal would decompose, in its place", "solid Zr₃GeO₈ (structure from our own calculations)", "solid ZrO₂ from the Materials Project", "solid HfO₂ from the Materials Project"]}, "unpaired_electrons": {"+1": 1, "0": 0, "-2": 0}, "capture_of_a_carrier": {"charge_before": -2, "captures": "hole", "zero_phonon_line_eV": 3.39, "relaxation_energy_eV": 1.19, "mean_phonon_energy_meV": 61, "huang_rhys_factor": 19.6, "classical_barrier_to_nonradiative_capture_eV": 1.01, "emission_peak_if_radiative_eV": 2.19, "emission_width_at_300_K_eV": 0.7}}, "bader_charges": {"method": "Bader's partition of r²SCAN's density in our DFT code, on VASP's structures and spins, in units of e. They are usually much smaller than formal charges.", "by_the_cell's_charge": {"0": {"guest": 2.51, "atom_that_it_replaces": 2.75, "nearest_neighbours": [{"element": "O", "count": 6, "mean_charge": -1.34, "in_the_perfect_crystal": -1.37}]}, "−2": {"guest": 1.44, "atom_that_it_replaces": 2.75, "nearest_neighbours": [{"element": "O", "count": 6, "mean_charge": -1.31, "in_the_perfect_crystal": -1.37}]}}}, "second_code": {"method": "Our DFT code repeated the stable states in r²SCAN as single points on VASP's structures and spins, with its own PAW files and its own energies of the elements. It then searched each for a lower electronic state, with the spin free and the atoms held. The structures, the band edges, any change in a larger supercell and any hydrogen-like estimate are taken from the first calculation, so those aren't checked. For a localised carrier only the closed shell at its structure was repeated, since its energy is taken from that.", "levels_above_valence_band": {"(+1/0)": {"VASP_eV": 0.63, "dft_eV": 0.64, "difference_as_percent_of_the_gap": 0.2}, "(0/−2)": {"VASP_eV": 3.83, "dft_eV": 3.93, "difference_as_percent_of_the_gap": 1.9}}, "formation_energy_from_the_elements_in_mid_gap": {"VASP_eV": 7.01, "dft_eV": 6.73, "difference_as_percent": -4.1}, "search_by_charge": {"0": "It found no state more than 0.05 eV lower.", "−2": "It found no state more than 0.05 eV lower."}}, "g0w0": {"method": "Our DFT code ran G₀W₀ from r²SCAN, without spin–orbit coupling, on the host's own cell, with a k-mesh of 5×3×3, and on the defect's closed shells, with the supercell's 72 sites and one k-point. A closed shell's quasiparticle gives the level with the atoms held, and our own code corrects that for the cell's size, taking its charge as a point. VASP's energy of the relaxation that follows is added where an electron leaves, and subtracted where one arrives. A level that takes several electrons at once is the mean of its steps. These levels weren't converged in the cell's size or checked against measurements, and a d or f level can depend strongly on the functional from which G₀W₀ starts.", "host's_gap_eV": 5.73, "levels": {"(0/−2)": {"r²SCAN's_level_as_percent_of_HSE06's_gap": 72, "G₀W₀'s_level_above_its_valence_band_eV": 4.09, "as_percent_of_its_gap": 71, "steps": [{"from_charge": 0, "to_charge": -1, "G₀W₀'s_level_with_the_atoms_held_eV": 5.43, "r²SCAN's_relaxation_energy_eV": 0.73, "change_in_a_larger_supercell_eV": 0.01}, {"from_charge": -2, "to_charge": -1, "G₀W₀'s_level_with_the_atoms_held_eV": 2.26, "r²SCAN's_relaxation_energy_eV": 1.19, "change_in_a_larger_supercell_eV": 0.01}]}}}}, "HSE06": {"method": {"name": "HSE06 supercell at one k-point, with the atoms relaxed from where r²SCAN left them after a search in PBEsol, and also from where the other hybrid did, and corrected for its size, with r²SCAN's changes of energy in a larger supercell of 144 atoms", "program": "Our DFT code, after the semilocal runs in VASP 6.6.1, with our own scripts for the search, the relaxations and the size correction", "known_error": "As it's run here, against 18 measured levels of s and p elements on a site (13 in Si or Ge), this method was 0.08 eV off on average, or 9% of the gap (36% at worst), and mostly too high, where guessing mid-gap is 32% off. That passed our mark. The tests of the method as it's run here weren't blind: the calculation, and our rules for which values count, were refined after results on those cases had been seen, though nothing was fitted to them. It usually binds a localised hole less deeply than the study in r²SCAN does."}, "values": {"host_band_gap_eV": 5.36, "stable_charges": [2, 0, -2], "further_charges_may_be_stable": true, "transition_levels": [{"charges": "+2/0", "above_valence_band_eV": 0.49, "below_conduction_band_eV": 4.87}, {"charges": "0/-2", "above_valence_band_eV": 3.9, "below_conduction_band_eV": 1.45}]}}, "DD-RSH-CAM": {"method": {"name": "DD-RSH-CAM supercell at one k-point, with the atoms relaxed from where r²SCAN left them after a search in PBEsol, and also from where the other hybrid did, and corrected for its size, with r²SCAN's changes of energy in a larger supercell of 144 atoms", "program": "Our DFT code, after the semilocal runs in VASP 6.6.1, with our own scripts for the search, the relaxations and the size correction", "known_error": "As it's run here, against 16 measured levels of s and p elements on a site (13 in Si or Ge), this method was 0.10 eV off on average, or 10% of the gap (42% at worst), and mostly too high, where guessing mid-gap is 31% off. That passed our mark. It gave no value for 2 more. The tests of the method as it's run here weren't blind: the calculation, and our rules for which values count, were refined after results on those cases had been seen, though nothing was fitted to them. Localised holes have come out over 1 eV too deep, which for Li in MgO is over 150% of the measured depth."}, "values": {"host_band_gap_eV": 6.52, "stable_charges": [2, 1, 0, -2], "transition_levels": [{"charges": "+2/+1", "above_valence_band_eV": 1.19, "below_conduction_band_eV": 5.33}, {"charges": "+1/0", "above_valence_band_eV": 1.48, "below_conduction_band_eV": 5.04}, {"charges": "0/-2", "above_valence_band_eV": 4.74, "below_conduction_band_eV": 1.78}], "capture_of_a_carrier": {"charge_before": 1, "captures": "electron", "zero_phonon_line_eV": 5.04, "relaxation_energy_eV": 1.64, "mean_phonon_energy_meV": 52, "huang_rhys_factor": 31.6, "classical_barrier_to_nonradiative_capture_eV": 1.76, "emission_peak_if_radiative_eV": 3.4, "emission_width_at_300_K_eV": 0.79}, "further_charges_may_be_stable": true}}}, "formation_energy_from_the_elements_in_mid_gap": {"about": "The guest comes from its element at 0 K, and any atom that it replaces returns to its own, so no compound limits their chemical potentials. The Fermi level is in the middle of HSE06's gap, and each method has its own lowest charge there. The elements have r²SCAN's structures and magnetic orders in each method, but for weak moments and moves worth under 0.05 eV, and any change that r²SCAN found in a larger supercell is added in each. Unless it's noted otherwise, the r²SCAN and rev-vdW-DF2 values are VASP's, shifted by our DFT code's difference from it on single points in r²SCAN. The HSE06 value comes from the same code and supercells as its levels, with no dispersion forces. The rev-vdW-DF2 value comes from single points in VASP on r²SCAN's structures and spins, at each charge within 0.5 eV of the lowest in r²SCAN. HSE06's and rev-vdW-DF2's formation energies haven't been checked against measurements. HSE06's value rests on elemental Hf, and a hybrid is poorly suited to a metal with partly filled d bands. The shift of VASP's values is 0.29 eV downwards.", "r²SCAN": {"program": "VASP, shifted towards our DFT code", "charge": 0, "energy_eV": 6.73}, "HSE06": {"program": "our DFT code", "charge": 0, "energy_eV": 6.69, "by_charge_with_fermi_level_at_valence_band_top_eV": {"+2": 5.72, "0": 6.69, "−2": 14.5}}, "rev-vdW-DF2": {"program": "VASP, shifted towards our DFT code", "charge": 0, "energy_eV": 6.24}, "agreement": {"on_the_sign": "they agree", "spread_eV": 0.49, "spread_as_percent_of_the_mean_size": 7}}, "explaining_quantities": {"about": "These are for the first supercell, and the charges that came out stable, except those whose energy is only an estimate. Each functional relaxes from the last one's structure, and stops once it's predicted to gain under 8 meV more (16 in r²SCAN, after its first step), so distances may be a few hundredths of an Å off its own minimum, or still the last one's. One k-point can split bonds that should be equal, by as much as 6% for a soft centre in a narrow gap, and so a splitting of that size doesn't show a real distortion. A guest's move off its site may be false too. Orbitals are Kohn–Sham ones at the supercell's one k-point, which misses the band edges, and count from that functional's own valence-band top with no correction for the cell's charge, so they aren't transition levels. The nearest atoms needn't all be bonded.", "host_band_edges_on_r²SCAN's_structure_with_the_mean_potentials_aligned": {"r²SCAN": {"valence_band_top_eV": 0.0, "conduction_band_bottom_eV": 4.17}, "HSE06": {"valence_band_top_eV": -0.7, "conduction_band_bottom_eV": 4.59}}, "host_static_permittivity_in_r²SCAN_principal_values": [27.3, 30.3, 32.2], "r²SCAN": {"moments_and_shares": "within VASP's atomic spheres", "nearest_atoms_of_the_replaced_atom_Å": {"O": [2.08, 2.08, 2.09, 2.09, 2.09, 2.09]}, "by_charge": {"+1": {"nearest_atoms_Å": {"O": [1.9, 1.94, 1.94, 1.94, 1.96, 1.99]}, "guest_off_its_site_Å": 0.1, "largest_move_of_a_host_atom_Å": 0.21, "percent_of_the_trapped_carrier_on_the_guest": 0}, "0": {"nearest_atoms_Å": {"O": [1.96, 1.96, 1.96, 1.96, 1.96, 1.97]}, "guest_off_its_site_Å": 0.01, "largest_move_of_a_host_atom_Å": 0.14, "the_cell's_moment_μB": 0, "highest_filled_orbital": {"eV": -0.06, "percent_on_the_guest": 0}, "lowest_empty_orbital": {"eV": 3.87, "percent_on_the_guest": 20}}, "-2": {"no_atom_moved_in_this_functional": true, "nearest_atoms_Å": {"O": [2.15, 2.22, 2.25, 2.26, 2.29, 2.3]}, "guest_off_its_site_Å": 0.03, "largest_move_of_a_host_atom_Å": 0.21, "the_cell's_moment_μB": 0, "highest_filled_orbital": {"eV": 1.88, "percent_on_the_guest": 36}, "lowest_empty_orbital": {"eV": 4.38, "percent_on_the_guest": 0}}}}, "HSE06": {"moments_and_shares": "Hirshfeld's and Voronoi's, in our DFT code", "nearest_atoms_of_the_replaced_atom_Å": {"O": [2.09, 2.09, 2.1, 2.1, 2.1, 2.1]}, "by_charge": {"+2": {"nearest_atoms_Å": {"O": [1.81, 1.91, 1.91, 1.97, 2.21]}, "guest_off_its_site_Å": 0.33, "largest_move_of_a_host_atom_Å": 1.11, "the_cell's_moment_μB": 0, "highest_filled_orbital": {"eV": -0.1, "percent_on_the_guest": 0}, "lowest_empty_orbital": {"eV": 5.02, "percent_on_the_guest": 1}}, "0": {"nearest_atoms_Å": {"O": [1.95, 1.95, 1.95, 1.96, 1.97, 1.97]}, "guest_off_its_site_Å": 0.0, "largest_move_of_a_host_atom_Å": 0.15, "the_cell's_moment_μB": 0, "highest_filled_orbital": {"eV": -0.06, "percent_on_the_guest": 0}, "lowest_empty_orbital": {"eV": 5.08, "percent_on_the_guest": 14}}, "-2": {"nearest_atoms_Å": {"O": [2.17, 2.24, 2.25, 2.26, 2.29, 2.3]}, "guest_off_its_site_Å": 0.03, "largest_move_of_a_host_atom_Å": 0.2, "the_cell's_moment_μB": 0, "highest_filled_orbital": {"eV": 2.08, "percent_on_the_guest": 33}, "lowest_empty_orbital": {"eV": 5.5, "percent_on_the_guest": 0}}}}, "DD-RSH-CAM": {"moments_and_shares": "Hirshfeld's and Voronoi's, in our DFT code", "nearest_atoms_of_the_replaced_atom_Å": {"O": [2.09, 2.09, 2.09, 2.09, 2.1, 2.1]}, "by_charge": {"+2": {"nearest_atoms_Å": {"O": [1.77, 1.78, 1.86, 1.91, 2.01, 2.44]}, "guest_off_its_site_Å": 0.37, "largest_move_of_a_host_atom_Å": 1.32, "the_cell's_moment_μB": 0, "highest_filled_orbital": {"eV": -0.11, "percent_on_the_guest": 0}, "lowest_empty_orbital": {"eV": 6.29, "percent_on_the_guest": 2}}, "+1": {"nearest_atoms_Å": {"O": [1.85, 1.92, 1.92, 1.92, 1.92, 2.09]}, "guest_off_its_site_Å": 0.17, "largest_move_of_a_host_atom_Å": 0.19, "the_cell's_moment_μB": 1, "moment_on_the_guest_μB": 0.01, "highest_filled_orbital": {"eV": -0.14, "percent_on_the_guest": 0}, "lowest_empty_orbital": {"eV": 3.81, "percent_on_the_guest": 1}}, "0": {"nearest_atoms_Å": {"O": [1.94, 1.94, 1.94, 1.95, 1.97, 1.97]}, "guest_off_its_site_Å": 0.0, "largest_move_of_a_host_atom_Å": 0.16, "the_cell's_moment_μB": 0, "highest_filled_orbital": {"eV": -0.07, "percent_on_the_guest": 0}, "lowest_empty_orbital": {"eV": 6.3, "percent_on_the_guest": 13}}, "-2": {"nearest_atoms_Å": {"O": [2.18, 2.26, 2.26, 2.27, 2.3, 2.31]}, "guest_off_its_site_Å": 0.03, "largest_move_of_a_host_atom_Å": 0.21, "the_cell's_moment_μB": 0, "highest_filled_orbital": {"eV": 2.4, "percent_on_the_guest": 35}, "lowest_empty_orbital": {"eV": 6.68, "percent_on_the_guest": 0}}}}}, "structure": {"host": {"relaxed_in": "r²SCAN", "relaxed_by": "our DFT code", "cell": {"a": 6.855, "b": 6.871, "c": 3.238}, "sites": [["Hf", "2a", 0, 0, 0], ["Zr", "2c", 0.5, 0, 0.5], ["O", "4g", 0.3043, 0, 0], ["O", "4j", 0, 0.1935, 0.5]], "starting_structure": "a calculated one from the Materials Project"}, "defect_in_r²SCAN": {"supercell_vectors_Å": [[6.855, -6.871, 0.0], [-6.855, -6.871, 0.0], [0.0, 0.0, -9.715]], "the_16_nearest_atoms_from_the_guest_by_charge_Å": {"+1": [["O", 0.0, -1.22, 1.46], ["O", 1.93, 0.1, -0.08], ["O", -1.93, 0.1, -0.08], ["O", 0.0, -1.19, -1.54], ["O", 0.0, 1.34, 1.44], ["O", 0.0, 1.34, -1.48], ["Hf", 0.0, 0.11, 3.14], ["Hf", 0.0, -0.05, -3.34], ["O", -1.35, -3.38, -0.05], ["O", 1.34, -3.38, -0.05], ["Zr", 0.0, -3.34, 1.56], ["Zr", 0.0, -3.32, -1.65], ["Zr", -3.38, 0.08, 1.56], ["Zr", 3.38, 0.09, 1.56], ["O", 1.35, 3.51, -0.08], ["O", -1.34, 3.52, -0.08]], "0": [["O", 0.0, 1.27, 1.49], ["O", 0.0, 1.27, -1.49], ["O", 0.0, -1.27, 1.49], ["O", 1.96, 0.0, 0.0], ["O", -1.96, 0.0, 0.0], ["O", 0.0, -1.27, -1.5], ["Hf", 0.0, -0.01, -3.21], ["Hf", 0.0, 0.0, 3.21], ["O", -1.35, 3.45, 0.0], ["O", 1.35, 3.45, 0.0], ["O", -1.35, -3.45, 0.0], ["O", 1.35, -3.45, 0.0], ["Zr", 3.37, -0.01, 1.61], ["Zr", -3.37, 0.0, -1.61], ["Zr", 3.37, -0.01, -1.61], ["Zr", -3.37, 0.0, 1.61]], "-2": [["O", -2.15, 0.0, 0.0], ["O", 2.22, 0.0, 0.0], ["O", 0.01, 1.39, -1.77], ["O", 0.02, 1.39, 1.78], ["O", 0.01, -1.42, -1.8], ["O", 0.02, -1.42, 1.81], ["Hf", 0.03, -0.01, -3.22], ["Hf", 0.03, -0.01, 3.23], ["O", -1.32, 3.42, 0.0], ["O", -1.32, -3.44, 0.01], ["O", 1.38, 3.42, 0.0], ["O", 1.38, -3.44, 0.01], ["Zr", -3.39, -0.01, -1.6], ["Zr", -3.39, -0.01, 1.61], ["Zr", 0.03, 3.41, -1.62], ["Zr", 0.03, 3.41, 1.63]]}}}, "notes": {"on all the methods": ["Charges from +2 to −2 were calculated, in a supercell of 72 atoms whose images lie 9.7 Å apart. There, at one mean-value k-point, away from Γ, VASP relaxed 45 defect structures with PBEsol, and then, with r²SCAN, the best at each charge that the defect held. A relaxation stops, often at its first step in the second functional, once it is predicted to gain under 4 meV more in the first or 8 meV in the second (16 after its first step), and that gain is counted. One that runs out of steps may have up to 50 meV left. The size correction (after Kumagai and Oba) uses a static permittivity of 27 to 32 by axis. Of the structures in PBEsol, 24 began from random distortions, at charges of +2, 0, −1 and −2, and twelve of these came to no usable end. Where PBEsol left other forms near the best there, the lowest few were relaxed in r²SCAN too. Last, one in PBEsol began from the best structure of a nearby charge. That stage found no clearly lower state that is counted.", "An electron that might trap itself beside it wasn't sought.", "Only the nearest neighbours are listed, so longer bonds may be left out.", "Every value leaves out spin–orbit coupling, which in r²SCAN hardly changes the host's gap.", "The host was relaxed with its symmetry kept. On a coarser k-mesh that both codes took, VASP's gap with the supercell's PAW files differs from our DFT code's in HSE06 by −0.014 eV (−0.3%), and in DD-RSH-CAM by −0.007 eV (−0.1%).", "DD-RSH-CAM's share of exact exchange comes from the electronic permittivity in r²SCAN, and wasn't made self-consistent. Fitted to the screening in the random-phase approximation on r²SCAN's bands, its inverse range is 1.44 Å⁻¹.", "The search can still miss a lower structure. In 91 settled defects of a random sample, twelve further random starting structures at each charge that they held lowered the least energy at some Fermi level by over 0.1 eV in 11, in r²SCAN's first supercell. The median of those falls was 0.4 eV (17% of the gap), and the largest 1.9 eV. Counting unstable charges too, 27 of 424 states fell by over 0.1 eV. This record's values include no such further random structures.", "To scale any error here, 0.1 eV is 1.9% of this crystal's gap in HSE06. The tests and other runs of ours that the methods' notes cite mostly used earlier builds of the programs."], "on r²SCAN": ["Aligned by the mean electrostatic potential, HSE06's valence-band top lies 0.70 eV below r²SCAN's, and its conduction-band bottom 0.42 eV above r²SCAN's, whose gap is 4.17 eV with the supercell's settings. Unless it is said below, a deep level stays put while those edges move, so its depth changes by that edge's shift.", "With r²SCAN, VASP also relaxed the states that are stable or nearly so in a larger supercell, of 144 atoms whose images lie 13.7 Å apart, and corrected them likewise. That changed their energies by +0.05 eV at +2, −0.01 eV at +1 with the hole trapped, −0.05 eV at 0, −0.03 eV at −1 and −0.02 eV at −2. The results include those changes, while the structures and the relaxation that follows a capture are the first cell's. Any other charge takes the change of the nearest one that was repeated without a trapped carrier. Counting from the valence-band top, the first cell alone gave (+1/0) at 0.66 eV; (0/−2) at 3.81 eV.", "At the level (+1/0) the hole is localised on a single O (one with 1 Ge, 1 Hf and 1 Zr neighbours). Its energy is taken from the orbital that it empties, in the distorted cell with that orbital filled, since r²SCAN would spread it out, and moves with the valence-band top from r²SCAN to HSE06. The level (0/−2) takes more than one electron at once (negative U), and there the charge −1 lies 0.44 eV higher.", "At a charge of 0, it has 6 O at 1.96 Å, where Hf had 6 O at 2.09 Å. At a charge of −2, it has 6 O at 2.15 to 2.30 Å, where Hf had 6 O at 2.09 Å. At a charge of +1 the defect has the localised hole. 77% of its orbital is on one O. The O's bond to Ge, of 1.96 Å, lengthens by 0.03 Å, its bond to Zr, of 2.13 Å, lengthens by 0.20 Å, and its bond to Hf, of 2.14 Å, lengthens by 0.19 Å.", "At a charge of +2 it or the atoms near it can rearrange, but the best such structure that was found misses being stable by 0.12 eV where it comes nearest: it has 6 O at 1.82 to 2.16 Å, where Hf had 6 O at 2.09 Å, and lies 0.3 Å off the site, and one O atom has moved 1.0 Å off its site, and two O have formed a bond of 1.54 Å.", "These energies put the crystal 53 meV per atom above its competing phases of other formulas, so it is taken as level with them, which narrows the chemical potentials' range or fixes them.", "At a charge of −2 the defect can capture a hole from the valence-band top, which frees 3.39 eV. The atoms then move, by 1.9 amu^½ Å in mass-weighted distance, and give 1.19 eV to phonons, so the emission peaks at 2.19 eV. Of that relaxation, 0.32 eV is the correction for the cell's size, mostly for the ions' polarisation beyond it. The motion and its forces are only those within the cell. By the forces that set off that motion, the phonons' mean energy is 61 meV, and so the Huang–Rhys factor is 20. That makes the band 0.63 eV wide at half its height in the cold, and 0.70 eV at 300 K. The two states' parabolas cross 1.0 eV up, which is the classical barrier to capture without light. Any error in HSE06's gap passes into these energies. This capture is at the level (−1/−2), 3.39 eV above the valence-band top and 1.91 eV below the conduction-band bottom. That isn't among the levels above, since the state at a charge of −1 misses being stable by 0.44 eV where it comes nearest. In that state, with one unpaired electron and 37% of the atoms' spin on one Ge, it has 6 O at 2.07 to 2.10 Å, where Hf had 6 O at 2.09 Å. Stiff modes rule the phonons' mean energy, so the Huang–Rhys factor is a lower bound. The hole is taken from its band's edge, though by this method it first traps itself in this crystal, by 0.34 eV, which would lower the zero-phonon line by as much. In our tests of an earlier version of this method in GaN, emission peaks were 0.15 to 0.9 eV too low, or 4 to 26% of its gap.", "By this method a hole also traps itself in the perfect crystal, by 0.34 eV, so no more than the rest of its depth binds it to the defect.", "O₂ is taken as no richer than at 1000 K and 1 bar, and all else is at 0 K. With the Fermi level less than 1.01 eV below the conduction-band bottom its energy is below zero, so it would form until it had pushed the Fermi level back. No growth is in equilibrium with so unstable a crystal. ", "HSE06 often makes so wide a gap too narrow, by a few tenths of an eV or, in the widest, by over 2 eV, so levels may lie further from one edge or both than is given, and one just inside the true gap may be missed. The edges' error also passes into the formation energies of charged states, and of those with a shallow or localised carrier.", "The chemical potentials rest on energies at 0 K in r²SCAN, by our DFT code, of the elements, the host and any competing phases, each relaxed within its symmetry and searched for lower magnetic states in small cells. Those phases were picked from lists of known and predicted crystals by earlier calculations and learned potentials' estimates, so one may have been missed. Unmeasured cells that seem to be only the host with a little of the guest weren't counted.", "The formation energy depends only on the difference between the two chemical potentials, and other pairs may give the same."], "on HSE06": ["Our DFT code then relaxed the perfect cell and eight of the defect's structures in HSE06, on the same lattice. The perfect cell's atoms moved by up to 0.01 Å, which gained 0.09 eV, and the defect's structures were given the same moves beforehand. The valence-band top and the gap of 5.36 eV are HSE06's by our DFT code for the crystal's own cell, whose atoms were relaxed likewise, but on a k-mesh and with its symmetry kept. That widened the gap by 0.06 eV.", "At each structure's end our DFT code searched for a lower electronic state, with the net spin free. The atoms were held in that search, so it can miss a state that is lower only once they have moved. For the states that count it found none more than 0.03 eV lower.", "At a charge of +2 the defect was also relaxed from the structure and spin that it has in DD-RSH-CAM, which gave no clearly lower state that it holds tightly. At a charge of +1 the defect was also relaxed from the structure and spin that it has in DD-RSH-CAM, which gave the state that counts, whose gain on relaxing is from there.", "With r²SCAN, VASP also relaxed the states that are stable or nearly so in a larger supercell, of 144 atoms whose images lie 13.7 Å apart, and corrected them likewise. That changed their energies by +0.05 eV at +2, −0.01 eV at +1, −0.05 eV at 0, −0.03 eV at −1 and −0.02 eV at −2. HSE06 wasn't run in that cell, and its energies at those charges are given the same changes. Any other charge takes the change of the nearest one that was repeated without a trapped carrier. Where its own hole is spread and not trapped, that state takes the change of the one without it.", "As the Fermi level rises through the gap, the defect's charge goes from +2 to 0, then −2. (+2/0) lies 0.49 eV above the valence-band top and 4.87 eV below the conduction-band bottom. It takes more than one electron at once, but there the charge +1 lies 0.07 eV higher, so near that a negative U isn't shown. (0/−2) lies 3.90 eV above the valence-band top and 1.45 eV below the conduction-band bottom. It takes more than one electron at once (negative U), and there the charge −1 lies 0.54 eV higher.", "Counting from the valence-band top, the study from r²SCAN's energies, in HSE06's gap of 5.30 eV on r²SCAN's structure, has (+1/0) at 0.63 eV; (0/−2) at 3.83 eV. That study's energy at a charge of +1 isn't plain r²SCAN's, whose self-interaction tends to spread a carrier. The trapped hole's energy is taken from its orbital, as calculated in the same structure without that carrier.", "At a charge of 0, it has 6 O at 1.96 Å, where Hf had 6 O at 2.10 Å. At a charge of +2, it has 6 O at 1.80 to 2.21 Å, where Hf had 6 O at 2.10 Å, and lies 0.3 Å off the site, and one O atom has moved 1.1 Å off its site, and two O have formed a bond of 1.47 Å. At a charge of −2, it has 6 O at 2.17 to 2.30 Å, where Hf had 6 O at 2.10 Å.", "The defect's own relaxation in HSE06 gained 0.11 eV at +2, 0.01 eV at +1, 0.01 eV at 0, 0.00 eV at −1 and 0.01 eV at −2. With self-interaction taken out, the study in r²SCAN traps a hole 0.63 eV from the valence-band top, at a charge of +1. Methods can differ by half an eV or more on such a carrier, even on one structure.", "The following capture's numbers are only for information, and aren't settled, since one of its two states isn't counted as stable. At a charge of +2 the defect can capture an electron from the conduction-band bottom, which frees 4.80 eV. The atoms then move, by 6.2 amu^½ Å in mass-weighted distance, and give 4.41 eV to phonons, so the emission peaks at 0.39 eV. Of that relaxation, 0.30 eV is the correction for the cell's size, mostly for the ions' polarisation beyond it. The motion and its forces are only those within the cell. By the forces that set off that motion, the phonons' mean energy is 46 meV, and so the Huang–Rhys factor is 97. That makes the band 1.06 eV wide at half its height in the cold, and 1.26 eV at 300 K. The two states' parabolas cross 0.01 eV up, which is the classical barrier to capture without light. Any error in HSE06's gap passes into these energies. This capture is at the level (+2/+1), 0.56 eV above the valence-band top and 4.80 eV below the conduction-band bottom. That isn't among the levels above, since the state at a charge of +1 misses being stable by 0.07 eV where it comes nearest. In that state, with one unpaired electron and 82% of the atoms' spin on one O, it has 6 O at 1.86 to 2.08 Å, where Hf had 6 O at 2.10 Å.", "In the study in r²SCAN, the last hole at a charge of +2 is bound hardly more deeply, if at all, than one that traps itself in the perfect crystal, which gains 0.34 eV with its self-interaction avoided. So it may belong or pass to the host, and that charge may not be stable. HSE06 often makes so wide a gap too narrow, by a few tenths of an eV or, in the widest, by over 2 eV, so levels may lie further from one edge or both than is given, and one just inside the true gap may be missed.", "At a charge of +2, some of the holes are in a bond between the host's own O atoms. In HSE06 the lowest such bond that we found in the perfect crystal, calculated likewise, has its own level (+2/0) 0.17 eV above the valence-band top. To move two of the defect's holes into one far away would cost 0.62 eV at +2.", "This Ge has no valence electron left to give once the defect's charge is 0, so at +2 the further holes are on the host's atoms."], "on DD-RSH-CAM": ["Our DFT code then relaxed the perfect cell and seven of the defect's structures in DD-RSH-CAM, on the same lattice. The perfect cell's atoms moved by up to 0.02 Å, which gained 0.13 eV, and the defect's structures were given the same moves beforehand. The valence-band top and the gap of 6.52 eV are DD-RSH-CAM's by our DFT code for the crystal's own cell, whose atoms were relaxed likewise, but on a k-mesh and with its symmetry kept. That widened the gap by 0.09 eV. DD-RSH-CAM's share of exact exchange falls from 100% at short range to 22% at long range, which is the inverse of the crystal's electronic permittivity, and is half way between at 0.3 Å. Where a band edge is made of d levels whose shell isn't full, DD-RSH-CAM's gap can be far too wide: by 1 to 3 eV in the monoxides from MnO to NiO (Liu et al., 2020, J. Phys.: Condens. Matter 32, 015502). In our tests it is 0.7 eV too wide in TiO₂, whose shell is empty, and in LiCoO₂, whose cobalt has no moment, it is 6.5 eV where HSE06 gives 4.2.", "At each structure's end our DFT code searched for a lower electronic state, with the net spin free. The atoms were held in that search, so it can miss a state that is lower only once they have moved. For the states that count it found none more than 0.03 eV lower.", "At a charge of +2 the defect was also relaxed from the structure and spin that it has in HSE06, which gave no clearly lower state that it holds tightly.", "With r²SCAN, VASP also relaxed the states that are stable or nearly so in a larger supercell, of 144 atoms whose images lie 13.7 Å apart, and corrected them likewise. That changed their energies by +0.05 eV at +2, −0.01 eV at +1, −0.05 eV at 0, −0.03 eV at −1 and −0.02 eV at −2. DD-RSH-CAM wasn't run in that cell, and its energies at those charges are given the same changes. Any other charge takes the change of the nearest one that was repeated without a trapped carrier. Where its own hole is spread and not trapped, that state takes the change of the one without it.", "As the Fermi level rises through the gap, the defect's charge goes from +2 to +1, then 0, then −2. (+2/+1) lies 1.19 eV above the valence-band top and 5.33 eV below the conduction-band bottom. (+1/0) lies 1.48 eV above the valence-band top and 5.04 eV below the conduction-band bottom. (0/−2) lies 4.74 eV above the valence-band top and 1.78 eV below the conduction-band bottom. It takes more than one electron at once (negative U), and there the charge −1 lies 0.61 eV higher.", "Counting from the valence-band top, the study from r²SCAN's energies, in HSE06's gap of 5.3 eV, has (+1/0) at 0.63 eV; (0/−2) at 3.83 eV. That puts (+1/0) 4.67 eV and (0/−2) 1.47 eV below HSE06's conduction-band bottom. That study's energy at a charge of +1 isn't plain r²SCAN's, whose self-interaction tends to spread a carrier. The trapped hole's energy is taken from its orbital, as calculated in the same structure without that carrier.", "At a charge of 0, it has 6 O at 1.94 to 1.97 Å, where Hf had 6 O at 2.10 Å. At a charge of +1, with one unpaired electron and 89% of the atoms' spin on one O, it has 6 O at 1.85 to 2.09 Å, where Hf had 6 O at 2.10 Å. At a charge of +2, it has 5 O at 1.77 to 2.01 Å, where Hf had 6 O at 2.10 Å (of which 1 O is now 2.44 Å away), and lies 0.4 Å off the site, and one O atom has moved 1.3 Å off its site, and two O have formed a bond of 1.44 Å. At a charge of −2, it has 6 O at 2.18 to 2.31 Å, where Hf had 6 O at 2.10 Å.", "The defect's own relaxation in DD-RSH-CAM gained 0.25 eV at +2, 1.09 eV at +1, 0.03 eV at 0, 0.00 eV at −1 and 0.02 eV at −2. With self-interaction taken out, the study in r²SCAN traps a hole 0.63 eV from the valence-band top, at a charge of +1. Methods can differ by half an eV or more on such a carrier, even on one structure.", "At a charge of +1 the defect can capture an electron from the conduction-band bottom, which frees 5.04 eV. The atoms then move, by 3.5 amu^½ Å in mass-weighted distance, and give 1.64 eV to phonons, so the emission peaks at 3.40 eV. Of that relaxation, 0.39 eV is the correction for the cell's size, mostly for the ions' polarisation beyond it. The motion and its forces are only those within the cell. By the forces that set off that motion, the phonons' mean energy is 52 meV, and so the Huang–Rhys factor is 32. That makes the band 0.69 eV wide at half its height in the cold, and 0.79 eV at 300 K. The two states' parabolas cross 1.8 eV up, which is the classical barrier to capture without light. Any error in DD-RSH-CAM's gap passes into these energies. Stiff modes rule the phonons' mean energy, so the Huang–Rhys factor is a lower bound. This hybrid's light, as it's calculated here, wasn't checked against measurement.", "In the study in r²SCAN, the last hole at a charge of +2 is bound hardly more deeply, if at all, than one that traps itself in the perfect crystal, which gains 0.34 eV with its self-interaction avoided. So it may belong or pass to the host, and that charge may not be stable.", "The search didn't go past a charge of +2, at which two O are bonded to each other. Such a state can often take a further hole, so a higher charge may be stable.", "The search can miss holes that are trapped on separate anions, and the hybrid was given a further start for them only where its notes say so, on one choice of atoms. So a state with several holes may lie lower than any here, by some tenths of an eV or more, which would move or add levels on the valence band's side.", "At a charge of +2, some of the holes are in a bond between the host's own O atoms. In DD-RSH-CAM the lowest such bond that we found in the perfect crystal, calculated likewise, has its own level (+2/0) 0.93 eV above the valence-band top. To move two of the defect's holes into one far away would cost 0.80 eV at +2.", "This Ge has no valence electron left to give once the defect's charge is 0, so at +2 the further holes are on the host's atoms."]}, "run_times": ["HSE06 single point, with a search for lower states, in our DFT code, 2 runs (72 atoms): 493 to 540 s each on 8 vCPUs (AMD EPYC).", "HSE06 relaxation, with a search for lower states, in our DFT code, 10 runs (72 atoms): 308 to 2,533 s each on 8 vCPUs (AMD EPYC, Intel Xeon).", "HSE06 band edges of the host in our DFT code (6 atoms): 9 s on 16 vCPUs (AMD EPYC).", "HSE06 relaxation of the host's own cell in our DFT code (6 atoms): 38 s on 8 vCPUs (Intel Xeon).", "HSE06 band edges of the host in our DFT code (6 atoms): 15 s on 8 vCPUs (AMD EPYC).", "DD-RSH-CAM single point, with a search for lower states, in our DFT code, 2 runs (72 atoms): 460 to 762 s each on 8 vCPUs (AMD EPYC, Intel Xeon).", "DD-RSH-CAM relaxation, with a search for lower states, in our DFT code, 8 runs (72 atoms): 475 to 3,969 s each on 8 vCPUs (AMD EPYC, Intel Xeon).", "DD-RSH-CAM band edges of the host in our DFT code (6 atoms): 15 s on 16 vCPUs (AMD EPYC).", "DD-RSH-CAM relaxation of the host's own cell in our DFT code (6 atoms): 37 s on 8 vCPUs (AMD EPYC).", "DD-RSH-CAM band edges of the host in our DFT code (6 atoms): 45 s on 8 vCPUs (Intel Xeon).", "HSE06 single point of a reference in our DFT code, 2 runs (2 atoms): 20 to 61 s each on 8 vCPUs (AMD EPYC).", "r²SCAN single point, with a search for lower states, in our DFT code, 4 runs (72 atoms): 46 to 180 s each on 8 vCPUs (AMD EPYC, Intel Xeon).", "r²SCAN single point of a reference in our DFT code, 2 runs (2 atoms): 4 to 7 s each on 8 vCPUs (AMD EPYC).", "G₀W₀ of the host in our DFT code (6 atoms): 7 s on 16 vCPUs (AMD EPYC).", "G₀W₀ of a doped supercell in our DFT code, 2 runs (72 atoms): 248 to 265 s each on 16 vCPUs (Intel Xeon)."]}